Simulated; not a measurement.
{"formula": "BeBrCl", "space_group": "Ima2", "property": "relaxed structure and formation energy", "method": {"name": "r²SCAN+rVV10", "program": "dft", "known_error": "On crystals of molecules or chains in our tests, it missed measured formation enthalpies by 0.07 eV per atom and volumes by 3% on average. Its competing phases and elements may have used any of our builds. Put on one zero, their energies agreed within 0.13 meV per atom in nine of ten, but about one magnetic run in fifty ended in another state."}, "notes": ["A learned potential took the relaxation's first steps, and DFT finished it. No distortion of lower symmetry was looked for, except any that an order of spins or orbitals brings, so the crystal may be unstable against one.", "The hull is built from a list of measured and predicted phases of these elements, in the same method. Most of those were relaxed by a learned potential and then loosely by DFT, which in a few left the potential's cell as it was.", "The formation energy is relative to hcp Be, solid Br₂ and Cl₂ molecules.", "Our list of phases has no other structure of this formula, so none was compared.", "The gap of a halide in r²SCAN+rVV10 is typically 25 to 35% too narrow, by our tests."], "structure": {"cell": {"a": 5.357, "b": 5.405, "c": 10.016}, "sites": [["Be", "4a", 0, 0, 0], ["Br", "4b", 0.25, 0.2305, 0.1202], ["Cl", "4b", 0.25, 0.6956, 0.3909]], "relaxed_in": "r²SCAN+rVV10", "before_relaxation": {"source": "a calculated one from the Open Quantum Materials Database", "space_group": "Ima2", "cell": {"a": 5.392, "b": 5.838, "c": 10.871}, "sites": [["Be", "4a", 0, 0, 0], ["Br", "4b", 0.25, 0.2144, 0.1108], ["Cl", "4b", 0.25, 0.6797, 0.3992]]}}, "values": {"formation_energy_eV_per_atom": -1.412, "energy_above_hull_meV_per_atom": 10, "cohesive_energy_eV_per_atom": 3.64, "band_gap_eV": 6.31, "gap_is_direct": false, "least_direct_gap_eV": 6.36, "density_g_per_cm3": 2.85, "volume_Å3_per_atom": 24.17, "magnetic_order": "none", "dimensions_of_bonding": 1, "is_polar": true, "nearest_neighbours_Å": {"Be–Cl": 2.03, "Be–Br": 2.19}, "neighbours": {"Be": "2 Cl at 2.03 Å and 2 Br at 2.19 Å [BeCl₂Br₂ tetrahedron, angles 101 to 115°]", "Br": "2 Be at 2.19 Å (75° apart)", "Cl": "2 Be at 2.03 Å (83° apart)"}, "shortest_distances_of_other_pairs_Å": {"Be–Be": 2.68}, "lowest_mixture_of_other_formulas": [{"formula": "BeBr2", "space_group": "Ibam", "share_of_atoms": 0.5, "formation_energy_eV_per_atom": -1.137, "structure_is_from": "the Materials Project"}, {"formula": "BeCl2", "space_group": "I4_1/acd", "share_of_atoms": 0.5, "formation_energy_eV_per_atom": -1.707, "structure_is_from": "the Materials Project"}], "energy_above_that_mixture_meV_per_atom": 10}, "notes_on_the_results": {"notes": ["Through its 2 Br and 2 Cl, Be shares edges with 2 Be.", "The strongest bonds, judged by their lengths, form chains, and the shortest contact between those is Br–Cl at 3.70 Å.", "No moments survive from a start with parallel spins.", "The band gap is indirect, from the zone-boundary point k = (0, 0, 1) to Γ. The least direct gap lies at Γ. Here k is in the reciprocal axes of the conventional cell."]}, "run_times": {"relaxation_and_ground_state": ["The learned potential PET-MAD, first guess at the structure, which DFT may not use (6 atoms): 11 s on 4 vCPUs (Intel Xeon).", "r²SCAN+rVV10 single point (6 atoms, 72 k-points, spin-polarised): 11 s on 4 vCPUs (AMD EPYC).", "r²SCAN+rVV10 relaxation (6 atoms, 72 k-points, 7 steps): 9 s on 4 vCPUs (Intel Xeon).", "r²SCAN+rVV10 relaxation (6 atoms, 245 k-points, 2 steps): 5 s on 16 vCPUs (AMD EPYC).", "r²SCAN+rVV10 single point with band energies, 2 runs (6 atoms, 72 k-points): 8 s (bands at 8 k-points) and 11 s (bands at 91 k-points) on 4 vCPUs.", "Together these used 4.7 vCPU-minutes."]}}